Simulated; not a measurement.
{"formula": "LaPd12Bi3", "space_group": "P4/mmm", "property": "orbital make-up of the electronic states", "method": {"name": "r²SCAN, with Löwdin's projections of the states", "program": "our DFT code", "known_error": "In our tests on 61 crystals, our DFT code and VASP agreed within 0.05 eV on a centre and 1 point on a share nine times in ten, but another choice of orbitals often changes a share by 10 to 60% of itself, and typically moves a centre by 0.1 eV, or by 0.3 for an early metal's d and 0.7 for a metal's p."}, "notes": ["Our DFT code projects the states on free atoms' orbitals, made orthogonal by Löwdin's method, and our own script averages over energy, so counts and shares are approximate.", "A shell's centre is the mean energy of the middle 80% of its filled states, over all its element's atoms, and its marks are the means around their 10% and 90% points. Its count includes its share of the bonds, so a formally empty shell has one too.", "Energies are from the Fermi level, and states are counted down to −12 eV, or −17 for La 5d, Bi 6s and Bi 6p. A shell may have gaps between its marks, so its centre is a mean and needn't be a level. Weight in a distant band can pull a mark far out, and the centre too.", "Densities of states are of both spins, and are converged to about 5%, except beside narrow peaks and in dips. Those at the Fermi level are averaged over about 0.1 eV, so beside a steep edge they take in its tail.", "The rest of the states lies in shells that aren't named, such as most elements' outer s, or in no orbital, as between the atoms. Most metals' empty p shells aren't projected on, so their neighbours' counts and shares take in part of that weight.", "The d shell of La is wide enough to take in part of the neighbours' states, so its weight in the filled states and at the Fermi level can be too high.", "The f shell of La is empty in the free atom, so its count is mixed in from other states, and its weight in the filled states and at the Fermi level depends much on the projection.", "These states are calculated without spin–orbit coupling, which would split Bi 6p."], "structure": {"cell": {"a": 4.152, "c": 16.302}, "sites": [["La", "1a", 0, 0, 0], ["Pd", "1c", 0.5, 0.5, 0], ["Pd", "1d", 0.5, 0.5, 0.5], ["Pd", "2h", 0.5, 0.5, 0.2569], ["Pd", "4i", 0, 0.5, 0.1307], ["Pd", "4i", 0, 0.5, 0.377], ["Bi", "1b", 0, 0, 0.5], ["Bi", "2g", 0, 0, 0.2522]], "relaxed_in": "r²SCAN", "starting_structure": "a calculated one from the Alexandria database"}, "values": {"filled_shells": {"La 5d": {"electrons_per_atom": 2.2, "centre_eV": -3.15, "lower_mark_eV": -4.8, "upper_mark_eV": -1.1}, "La 4f": {"electrons_per_atom": 0.3, "centre_eV": -2.56, "lower_mark_eV": -4.0, "upper_mark_eV": -0.9}, "Pd 4d": {"electrons_per_atom": 9.3, "centre_eV": -2.86, "lower_mark_eV": -4.6, "upper_mark_eV": -1.3}, "Bi 6s": {"electrons_per_atom": 1.7, "centre_eV": -11.49, "lower_mark_eV": -12.7, "upper_mark_eV": -3.1}, "Bi 6p": {"electrons_per_atom": 3.0, "centre_eV": -4.65, "lower_mark_eV": -6.2, "upper_mark_eV": -1.1}}, "states_at_the_fermi_level_per_eV_per_atom": 0.45, "mean_states_per_eV_per_atom_in_ranges_from_the_fermi_level": {"−1.5 to 0 eV": 0.65, "−0.3 to 0 eV": 0.37, "0 to 0.3 eV": 0.55, "0 to 1.5 eV": 0.43}, "shares_at_the_fermi_level_percent": {"Pd 4d": 53, "Bi 6p": 30, "La 5d": 3, "Bi 6s": 2, "the rest": 12}, "states_at_the_fermi_level_per_eV_per_atom_of_its_element": {"La 5d": 0.2, "La 4f": 0.028, "Pd 4d": 0.32, "Bi 6s": 0.038, "Bi 6p": 0.7}}, "ground_state": {"method": "r²SCAN", "program": "our DFT code", "energy_above_hull_meV_per_atom": 33, "magnetic_order": "none"}, "notes_on_the_results": {"notes": ["Within 1.5 eV of the Fermi level the density of states, per eV and atom and averaged over about 0.1 eV, is highest (1.40) at the lower end of that range. Within 1.5 eV of the Fermi level it is lowest (0.31) at −0.50 eV."]}, "run_times": {"this_property": ["Our DFT code, r²SCAN single point with density of states (16 atoms, 243 k-points, 1,024-point k-mesh for the density of states): 41 s on 16 vCPUs (AMD EPYC)."]}}